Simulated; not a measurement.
{"material": "Ni2In3", "structure_type": "space group P-3m1", "space_group": "P-3m1 (164)", "method": "Plane-wave PAW DFT, on a perfect, fully ordered crystal. r²SCAN, PBEsol and RPBE each relaxed it at 0 K within its space group, and searched its primitive cell for a lower electronic or magnetic state. Each keeps its own lattice. The main method is r²SCAN, whose lattice and moments any further method takes, with no such search. Spin–orbit coupling is left out unless it's named. The linearised Boltzmann equation was solved with harmonic phonons and their couplings from density-functional perturbation theory. It leaves out thermal expansion, anharmonicity, defects, and scattering by other electrons or by spins. A mean resistivity is that of the mean conductivity. A mean free path is the Fermi surface's ρλ over the resistivity, unless it's weighted by the current.", "lab_check": "This method missed its lab check. At room temperature the main method differed from the measured phonon-limited resistivities of 10 compounds by a factor of 1.6 on average (7 too low). Studies of one compound can differ by 70%. It differed from 16 less certain values, most of which include defects' resistance, by a factor of 1.9 on average (15 too low).", "conventional_cell_by_method": {"r²SCAN": {"a_A": 4.3838, "c_A": 5.289}, "PBEsol": {"a_A": 4.3597, "c_A": 5.2633}, "RPBE": {"a_A": 4.493, "c_A": 5.4004}}, "primitive_cell_in_r²SCAN": {"vectors_A": [[4.3838, 0.0, 0.0], [-2.1919, 3.7965, 0.0], [0.0, 0.0, 5.289]], "fractional_sites": [["Ni", 0.3333, 0.6667, 0.1413], ["Ni", 0.6667, 0.3333, 0.8587], ["In", 0.0, 0.0, 0.0], ["In", 0.3333, 0.6667, 0.6466], ["In", 0.6667, 0.3333, 0.3534]]}, "by_method": {"r²SCAN": {"resistivity_uohm_cm": {"295 K": {"along a": 6.38, "along c": 9.38, "mean": 7.14}, "373 K": {"along a": 8.16, "along c": 12.0, "mean": 9.13}, "673 K": {"along a": 14.9, "along c": 21.9, "mean": 16.7}}, "at_295_K": {"mean_free_path_nm": {"along a": 20.2, "along c": 21.1}, "current_weighted_mean_free_path_nm": {"along a": 21.6, "along c": 22.7}}, "on_the_0_K_Fermi_surface": {"electron_phonon_coupling": 0.159, "transport_coupling": {"along a": 0.174, "along c": 0.157}, "log_mean_phonon_meV": 14.5, "squared_plasma_energy_eV2": {"along a": 30.7, "along c": 18.8}}}, "PBEsol": {"resistivity_uohm_cm": {"295 K": {"along a": 6.39, "along c": 9.33, "mean": 7.14}, "373 K": {"along a": 8.18, "along c": 11.9, "mean": 9.14}, "673 K": {"along a": 14.9, "along c": 21.8, "mean": 16.7}}, "at_295_K": {"mean_free_path_nm": {"along a": 19.5, "along c": 20.2}, "current_weighted_mean_free_path_nm": {"along a": 20.8, "along c": 21.8}}, "on_the_0_K_Fermi_surface": {"electron_phonon_coupling": 0.159, "transport_coupling": {"along a": 0.173, "along c": 0.157}, "log_mean_phonon_meV": 14.3, "squared_plasma_energy_eV2": {"along a": 30.6, "along c": 18.9}}}, "RPBE": {"resistivity_uohm_cm": {"295 K": {"along a": 8.33, "along c": 12.5, "mean": 9.38}, "373 K": {"along a": 10.6, "along c": 16.0, "mean": 12.0}, "673 K": {"along a": 19.3, "along c": 28.9, "mean": 21.7}}, "at_295_K": {"mean_free_path_nm": {"along a": 16.0, "along c": 16.3}, "current_weighted_mean_free_path_nm": {"along a": 17.1, "along c": 17.4}}, "on_the_0_K_Fermi_surface": {"electron_phonon_coupling": 0.181, "transport_coupling": {"along a": 0.197, "along c": 0.182}, "log_mean_phonon_meV": 12.7, "squared_plasma_energy_eV2": {"along a": 26.9, "along c": 16.4}}}, "r²SCAN with spin–orbit coupling": {"resistivity_uohm_cm": {"295 K": {"along a": 6.48, "along c": 9.65, "mean": 7.27}, "373 K": {"along a": 8.29, "along c": 12.4, "mean": 9.31}, "673 K": {"along a": 15.1, "along c": 22.5, "mean": 17.0}}, "at_295_K": {"mean_free_path_nm": {"along a": 20.0, "along c": 20.8}, "current_weighted_mean_free_path_nm": {"along a": 21.3, "along c": 22.4}}, "on_the_0_K_Fermi_surface": {"electron_phonon_coupling": 0.16, "transport_coupling": {"along a": 0.175, "along c": 0.158}, "log_mean_phonon_meV": 14.5, "squared_plasma_energy_eV2": {"along a": 30.4, "along c": 18.4}}}}, "mean_resistivity_at_295_K": {"range_across_methods_as_percent_of_their_mean": 29.0, "over_copper's_in_the_same_functional": {"r²SCAN": 4.3, "PBEsol": 4.4, "RPBE": 5.03, "r²SCAN with spin–orbit coupling": 4.39}}, "convergence_in_r²SCAN_at_295_K": {"meshes": {"electrons": [16, 16, 12], "phonons": [4, 4, 3], "scattering": [16, 16, 12]}, "compared_with": "only a scattering mesh of half the divisions", "largest_change_of_the_resistivity_along_an_axis_percent": -0.4}, "run_times": ["r²SCAN relaxation of the crystal, with a search for lower electronic states, in the DFT code (5 atoms): 100 s on 32 vCPUs (AMD EPYC 9755).", "PBEsol relaxation of the crystal, with a search for lower electronic states, in the DFT code (5 atoms): 67 s on 32 vCPUs (AMD EPYC 9755).", "RPBE relaxation of the crystal, with a search for lower electronic states, in the DFT code (5 atoms): 60 s on 32 vCPUs (AMD EPYC 9755).", "r²SCAN phonons and phonon-limited resistivity, in the DFT code, 2 runs (5 atoms): 1,768 to 1,833 s each on 32 vCPUs (AMD EPYC 9755, Intel Xeon).", "PBEsol phonons and phonon-limited resistivity, in the DFT code, 2 runs (5 atoms): 566 to 1,075 s each on 32 vCPUs (AMD EPYC, AMD EPYC 9755).", "RPBE phonons and phonon-limited resistivity, in the DFT code, 2 runs (5 atoms): 977 to 1,131 s each on 32 vCPUs (AMD EPYC 9755).", "r²SCAN with spin–orbit coupling phonons and phonon-limited resistivity, in the DFT code, 2 runs (5 atoms): 8,461 to 10,331 s each on 32 vCPUs (AMD EPYC)."]}